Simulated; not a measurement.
{"formula": "Cr2AlC", "space_group": "R-3m", "property": "magnetocrystalline anisotropy and orbital moments", "method": {"name": "r²SCAN with spin–orbit coupling, in the projected form, by second variation, summed by tetrahedra", "program": "dft", "known_error": "On 20 ferromagnetic metals in our tests, given their measured structures and orders, it had the measured easy direction for 16 and the anisotropy constant within a factor of two for 10, but another order can reverse its sign. r²SCAN has no unique form for spins that can tilt. On 60 random magnets with small cells, in the DFT code but with smearing, older PAW data and coarser k-meshes, the spin–orbit part in its multicollinear form, which we trust less, differed from the projected form's by a median of 21%, and had the other sign for 6. In the projected form, second variation came within 10% of self-consistent runs for 56 of the 58 of those that had both."}, "notes": ["In the calculated order, spins are opposed in all of the Cr–Cr pairs at 2.71 Å and in none at 2.92 Å. The real crystal's pattern can be another.", "The anisotropy is for 0 K, and includes the dipolar energy. We haven't tested the orbital moments against measurements.", "The remaining notes are on the crystal's structure and ground state.", "r²SCAN puts the magnetic metals Cr, Fe and Co too low in energy beside many of their compounds, so one that has been made can seem unstable, most of all where that element is among its competing phases.", "r²SCAN can give a metal moments that are too large, or that the real one lacks, and can choose the wrong order."], "caution": "The crystal's structure or ground state is in some doubt; see the notes after the results.", "values": {"anisotropy_constant_MJ_per_m3": -0.15, "anisotropy_energy_meV_per_magnetic_atom": -0.023, "easy_plane_at_right_angles_to": "c", "direction_is_clear_of_the_k_point_error": true, "orbital_moments_μB": {"spins along c": {"Cr": -0.008}, "spins along a": {"Cr": -0.006}}}, "structure": {"cell": {"a": 2.922, "c": 19.261}, "sites": [["Cr", "6c", 0, 0, 0.2218], ["Al", "3a", 0, 0, 0], ["C", "3b", 0, 0, 0.5]], "relaxed_in": "r²SCAN", "starting_structure": "a calculated one from the Alexandria database"}, "ground_state": {"method": "r²SCAN", "program": "dft", "energy_above_hull_meV_per_atom": 55, "magnetic_order": "antiferromagnetic"}, "notes_on_the_results": {"notes": ["Spin–orbit coupling is added to the collinear state by second variation. In r²SCAN the spin moments within atomic spheres are Cr ±1.76, Al ±0.06 μB.", "The spins lie in the plane at right angles to c. Along c they cost 0.0229 meV per magnetic atom more, so K = −0.154 MJ/m³, to within about 0.004 from the k-points and how they are summed.", "In meV per magnetic atom, the energy along a less that along c is made of +0.050 from spin–orbit coupling in second variation with smearing, −0.001 from removing the smearing and −0.072 from the dipolar fields between the atoms (without a sample's shape). Half the change in each element's spin–orbit energy is Cr +0.050, Al +0.000, C +0.001. That splits what two elements cause together equally between them, and would add up to the first part if second order were exact.", "Orbital moments are means over a site's atoms, projected on orthogonalised (Löwdin) atomic orbitals, in second variation, and positive where parallel to the atom's spin.", "The dipolar part is summed over the spin density of the run without spin–orbit coupling. It leaves out each atom's field on itself, taking an atom to be all the points that lie nearest to it. With touching spheres as the atoms, it would be −0.065 meV per magnetic atom, in place of −0.072.", "In its projected form, r²SCAN sees the spin density only along the direction that is being tested, so a tilt of the spins away from that direction has no exchange field.", "The finest k-mesh has 3,200 points. The directions' energies are summed on it by tetrahedra, which have no smearing but converge more slowly with the k-mesh. The density, the spin and orbital moments and the elements' shares have a Gaussian smearing of 0.1 eV. The PAW data and the cutoff, of 528 eV, are the defaults of the DFT code.", "The remaining notes are on the crystal's structure and ground state.", "The crystal lies 55 meV per atom above another structure of this formula, one from the Materials Project in space group P6_3/mmc."]}, "run_times": {"this_property": ["r²SCAN single point (8 atoms, 400 k-points, spin-polarised): 7 s on 4 vCPUs (Intel Xeon).", "NumPy and SciPy, dipolar sum over the spin density: 2 s on 4 vCPUs (Intel Xeon).", "r²SCAN single point with force-theorem magnetic anisotropy, continued from the converged state (8 atoms, 400 k-points, 3,200-point k-mesh for the non-self-consistent bands, spin-polarised): 62 s on 4 vCPUs (Intel Xeon).", "Together these used 4.7 vCPU-minutes."]}}